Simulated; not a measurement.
{"formula": "Nb2Te3", "space_group": "C2/m", "property": "vacancy", "of": {"defect": "Te vacancy", "site": ["Te", "4i", 0.376, 0, 0.8478], "charge": 0}, "method": {"name": "r²SCAN+rVV10 supercell, relaxed in a fixed cell", "program": "dft", "known_error": "In 25 pure metals the vacancy's energy was 0.3 eV from the measured one on average and up to 1.1 eV off; no alloy or metallic compound was checked, and of magnetic compounds only two oxides, whose O vacancies were 0.3 and 0.9 eV too high."}, "notes": ["It is in a supercell of 50 atoms that repeats every 10.5 Å.", "In the compound the chemical potential of Te is at most its element's, and wherever it is lower, the vacancy costs less by as much.", "An element's sites are numbered in the order in which the structure lists them.", "The values leave out spin–orbit coupling."], "values": {"formation_energy_with_its_atom_put_in_its_element_eV": 2.27, "the_same_with_no_atom_moved_eV": 2.75, "element_as": "trigonal Te (space group P3_121)", "change_of_net_moment_muB": 0.0}, "structure": {"cell": {"a": 15.151, "b": 3.696, "c": 10.544, "beta": 122.94}, "sites": [["Nb", "4i", 0.1684, 0, 0.3836], ["Nb", "4i", 0.2565, 0, 0.1267], ["Te", "4i", 0.09, 0, 0.8247], ["Te", "4i", 0.3727, 0, 0.4579], ["Te", "4i", 0.376, 0, 0.8478]], "relaxed_in": "r²SCAN+rVV10", "starting_structure": "a calculated one from the Materials Project"}, "ground_state": {"method": "r²SCAN+rVV10", "program": "dft", "energy_above_hull_meV_per_atom": 19, "magnetic_order": "none"}, "notes_on_the_results": {"notes": ["Of the sites that DFT relaxed, the cheapest is Te3.", "Relaxing moves the nearest atoms: 4 Nb by 0.13 Å outwards on average; 1 Te by 0.20 Å inwards.", "A learned potential (PET-OMat) gave DFT its first guesses, and found no other low minimum by pushing the atoms around this vacancy. Also relaxed: Te2, 0.95 eV higher (its largest move is Nb's 0.16 Å); Te1, 1.05 eV higher (its largest move is Nb's 0.19 Å). That comparison is only on the relaxation's coarser k-points."]}, "run_times": {"this_property": ["The learned potential PET-OMat, relaxations of a supercell with a vacancy (49 atoms, 3 defect positions): 29 s on 16 vCPUs (Intel Xeon).", "r²SCAN+rVV10 relaxation in a fixed cell, 4 runs (16 k-points, 6 steps): from 59 s to 84 s (both of those: 49 atoms) on 16 vCPUs (AMD EPYC), summing to 4.5 min.", "r²SCAN+rVV10 single point, 11 runs: from 29 s (49 atoms, 16 k-points) to 3.0 min (49 atoms, 120 k-points) on 16 vCPUs (AMD EPYC), summing to 16 min.", "r²SCAN+rVV10 single point (10 atoms, 80 k-points): 14 s on 4 vCPUs (AMD EPYC).", "Together these used 5.7 vCPU-hours.", "Its runs, timed or not, include those on the perfect crystal, but not any shared ones behind its element's energy."]}}